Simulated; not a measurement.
{"formula": "Cs4Ru2OCl10", "space_group": "Pbca", "property": "Bader charges", "method": {"name": "r²SCAN+rVV10, with Bader's analysis of the density", "program": "our DFT code", "known_error": "In our tests on over 100 crystals, our DFT code's and VASP's mean charges of an element differed by 0.01 e in the median, and by about 0.3 e at most, in perchlorates, where our DFT code's match a calculation with all the electrons."}, "notes": ["A Bader charge is not an oxidation state: in a salt it's usually smaller, and in an alloy it also counts how the atoms share the space.", "Our own script averages the atoms' charges, and gives any maximum of the density on a bond between two like atoms of a non-metal or metalloid to those atoms."], "caution": "The crystal's structure or ground state is in some doubt; see the notes after the results.", "values": {"mean_charges_e": {"Cs": 0.87, "Ru": 1.5, "O": -0.72, "Cl": -0.58}, "mean_basin_volumes_Å3": {"Cs": 35.9, "Ru": 12.3, "O": 12.1, "Cl": 29.5}}, "structure": {"cell": {"a": 11.454, "b": 13.817, "c": 12.507}, "sites": [["Cs", "8c", 0.0197, 0.1455, 0.2766], ["Cs", "8c", 0.2122, 0.6378, 0.8966], ["Ru", "8c", 0.0909, 0.5916, 0.5557], ["O", "4a", 0, 0, 0], ["Cl", "8c", 0.0179, 0.0965, 0.7817], ["Cl", "8c", 0.0281, 0.2187, 0.0128], ["Cl", "8c", 0.2086, 0.7146, 0.6297], ["Cl", "8c", 0.2101, 0.6033, 0.4006], ["Cl", "8c", 0.2251, 0.0185, 0.1338]], "relaxed_in": "r²SCAN+rVV10", "starting_structure": "a measured one from the Crystallography Open Database"}, "ground_state": {"method": "r²SCAN+rVV10", "program": "our DFT code", "energy_above_hull_meV_per_atom": 28, "magnetic_order": "none"}, "notes_on_the_results": {"notes": ["The basins leave out 4% of the cell, where the density is under 0.001 electrons per bohr³.", "The remaining notes are on the crystal's structure and ground state.", "At its size, the gap in r²SCAN+rVV10 is typically 20 to 40% too narrow, by our tests, and can be under half the real one."]}, "run_times": {"this_property": ["Our DFT code, r²SCAN+rVV10 single point with Bader charges (68 atoms, 24 k-points): 2.8 min on 16 vCPUs (Intel Xeon)."]}}